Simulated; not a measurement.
{"formula": "Mg2BN2Br", "space_group": "C2/c", "property": "lattice thermal conductivity", "of": {"temperature_K": 600}, "method": {"name": "the phonons' Boltzmann equation with three-phonon, four-phonon and isotope scattering, and wave-like tunnelling between branches, on forces from r²SCAN", "program": "The DFT code, phono3py 4.13 and FourPhonon 1.3, with our own scripts for the force constants", "known_error": "In our test of r²SCAN near 300 K on 7 crystals with such strongly damped phonons, it was typically a factor of 1.4 from the measured value, and mostly too low."}, "notes": ["The crystal is taken as perfectly ordered, and any mixing of its elements on one kind of site, as in a solid solution, would usually lower the conductivity, and greatly if their masses differ widely.", "The conductivity is a mean over directions, for the perfect lattice as it is at 0 K, whether or not that survives to this temperature.", "The force constants were fitted to the forces in 118 randomly displaced supercells, with Born charges found by perturbation theory with r²SCAN.", "The strongest bonds set the cubic forces' share, which says little of a loosely held atom.", "The carriers' medians are weighted by the heat that each mode carries, and that of the free path needn't be the product of the other two. These medians follow whichever modes still carry the heat, so more scattering can raise them.", "Branches are counted from the lowest at each wavevector.", "The phonons' mesh has 810 wavevectors, and a listed mode's share of the heat is that of all its equivalent wavevectors together. The modes nearest Γ also stand for the longer waves that the mesh misses, so their shares, and those of the lowest frequencies, depend on the mesh. The four-phonon rates are sampled at random, so the lifetime and share of a mode that is scattered mostly that way can be far off.", "Tunnelling between branches is in the conductivity, and is left out of the shares of the heat and of the medians.", "Wavevectors q are in the reciprocal axes of the conventional cell.", "The remaining notes are on the crystal's structure and ground state.", "The gap in r²SCAN is typically 20 to 30% too narrow, by our tests."], "caution": "Some of these results are doubtful; see the notes after them.", "structure": {"cell": {"a": 9.143, "b": 6.618, "c": 6.49, "beta": 109.36}, "sites": [["Mg", "8f", 0.2421, 0.1029, 0.1637], ["B", "4e", 0, 0.8869, 0.25], ["N", "8f", 0.1549, 0.1126, 0.822], ["Br", "4e", 0, 0.3693, 0.25]], "relaxed_in": "r²SCAN", "starting_structure": "a calculated one from the Materials Project"}, "values": {"conductivity_W_per_m_K": 2.3, "conductivity_by_axis_W_per_m_K": {"a": 2.5, "b": 2.3, "c": 2.1}, "isotopically_pure_conductivity_W_per_m_K": 2.3, "conductivity_in_100_nm_grains_W_per_m_K": 2.0, "conductivity_by_axis_within_one_100_nm_grain_W_per_m_K": {"a": 2.3, "b": 2.0, "c": 1.8}, "frequency_below_which_heat_is_carried_in_100_nm_grains_cm-1": {"50%": 110, "90%": 387}, "percent_of_heat_by_the_lowest_three_branches_in_100_nm_grains": 40, "lattice_thermal_diffusivity_mm2_per_s": 0.97, "isochoric_heat_capacity_MJ_per_m3_K": 2.37, "heat_carriers": {"median_free_path_nm": 3.2, "median_speed_km_per_s": 2.7, "median_lifetime_ps": 1.7, "percent_of_heat_capacity_that_carries_half_the_heat": 3.4}, "frequency_below_which_heat_is_carried_cm-1": {"50%": 88, "90%": 364}, "percent_of_heat_by_frequency_cm-1": {"0 to 50": 31, "50 to 100": 24, "100 to 150": 8, "150 to 200": 8, "200 to 250": 10, "250 to 300": 6, "300 to 350": 4, "350 to 400": 3, "400 to 450": 4, "over 450": 4}, "percent_of_heat_by_branch": {"1": 14, "2": 20, "3": 13, "4": 5, "5": 3, "6": 2, "7 to 36": 43}, "modes_that_carry_the_most_heat": [{"branch": 2, "at": "q = (0, 0, 1/9)", "equivalent_wavevectors": 2, "frequency_cm-1": 21, "speed_km_per_s": 3.4, "lifetime_ps": 63, "percent_of_heat": 3.5}, {"branch": 3, "at": "q = (0, 1/9, 0)", "equivalent_wavevectors": 2, "frequency_cm-1": 38, "speed_km_per_s": 6.5, "lifetime_ps": 13, "percent_of_heat": 2.5}, {"branch": 1, "at": "q = (0, 0, 1/9)", "equivalent_wavevectors": 2, "frequency_cm-1": 17, "speed_km_per_s": 4.3, "lifetime_ps": 25, "percent_of_heat": 2.4}, {"branch": 2, "at": "q = (1/5, 1/9, 0)", "equivalent_wavevectors": 4, "frequency_cm-1": 38, "speed_km_per_s": 4.2, "lifetime_ps": 12, "percent_of_heat": 2.2}, {"branch": 2, "at": "q = (0, 1/9, 0)", "equivalent_wavevectors": 2, "frequency_cm-1": 19, "speed_km_per_s": 3.1, "lifetime_ps": 33, "percent_of_heat": 1.5}, {"branch": 3, "at": "q = (1/5, 0, −1/9)", "equivalent_wavevectors": 2, "frequency_cm-1": 53, "speed_km_per_s": 6.6, "lifetime_ps": 5.0, "percent_of_heat": 1.4}, {"branch": 1, "at": "q = (0, 1/9, 1/9)", "equivalent_wavevectors": 4, "frequency_cm-1": 23, "speed_km_per_s": 3.0, "lifetime_ps": 16, "percent_of_heat": 1.3}, {"branch": 3, "at": "q = (0, 1/9, 1/9)", "equivalent_wavevectors": 4, "frequency_cm-1": 47, "speed_km_per_s": 4.6, "lifetime_ps": 6.5, "percent_of_heat": 1.2}], "heat_capacity_weighted_anharmonic_linewidth_percent_of_frequency": 4.7, "that_linewidth_without_four_phonon_scattering_percent": 2.6, "cubic_forces_at_classical_thermal_displacements_percent_of_harmonic": 21, "four_phonon_percent_of_heat_carrying_phonons_scattering": 27, "tunnelling_percent_of_conductivity": 19}, "ground_state": {"method": "r²SCAN", "program": "dft", "energy_above_hull_meV_per_atom": 6, "magnetic_order": "none"}, "notes_on_the_results": {"notes": ["The conductivity would be 37% higher without four-phonon scattering, and unchanged in the relaxation-time approximation.", "Our own correction for the longest sound waves, which phono3py's mesh samples poorly, gives 8% of the conductivity.", "The grains' walls are taken to scatter every phonon. The conductivity in grains includes 0.44 W/(m K) of tunnelling, which was calculated again with the walls' scattering added to the modes' widths. The values by axis within one grain include tunnelling.", "Tunnelling isn't calculated again for the mean values without four-phonon scattering and with one isotope of each element, but is held at 0.44 W/(m K).", "By the fitted force constants, the lowest optical mode at Γ is 65 cm⁻¹, moving the atoms mostly along c, with 52% of its kinetic energy on Br, 29% on Mg and 14% on N; and the lowest mode of the waves that double the cell, at q = (1/2, 1/2, 0), is 45 cm⁻¹, moving the atoms mostly along c, with 99% of its kinetic energy on Br. A mode can be low because its atoms are heavy, so these shares needn't show which atom is held most loosely.", "At 600 K its phonons are strongly damped. Heat then also shifts their frequencies, which is left out, and can change the value by a third or more.", "A separate calculation of its harmonic spectrum, by frozen waves, found no imaginary mode at its own wavevectors."]}, "run_times": {"this_property": ["Drawing of randomly displaced supercells: 1 s on 4 vCPUs (AMD EPYC).", "r²SCAN single point, 60 runs: from 6 s (60 atoms, 6 k-points) to 12 s (60 atoms, 2×2×2 k-mesh) on 16 vCPUs (AMD EPYC), summing to 8.3 min.", "r²SCAN single point, 62 runs: from 8 s (60 atoms, 2 k-points) to 18 s (48 atoms, 6 k-points) on 4 vCPUs (AMD EPYC), summing to 14 min.", "r²SCAN DFPT permittivity and Born charges with their ground state (12 atoms, 48 k-points, further k-points of its own for the field's response): 14 s on 16 vCPUs (AMD EPYC).", "phono3py and FourPhonon, phonon Boltzmann transport with three-phonon scattering and randomly sampled four-phonon processes, after a fit of force constants to given forces (12 atoms, 810 three-phonon q-points): 7.6 min on 16 vCPUs (AMD EPYC).", "Together these used 5.2 vCPU-hours."]}}